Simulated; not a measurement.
{"formula": "Mn5GaS8", "space_group": "F-43m", "property": "electric field gradients and quadrupole couplings", "method": {"name": "r²SCAN", "program": "dft", "known_error": "In our tests on 74 crystals, none a known magnet or with a U, 83 quadrupole couplings lay typically 10% from the measured ones, but small ones can be far off, and in four salts with nearly degenerate d orbitals Fe's Mössbauer splittings were mostly 1.6 to 3 times too large."}, "notes": ["The gradients are for atoms at rest. Vzz is the tensor's principal value of largest size. A coupling is the size of eQVzz/h, for the isotope's tabulated quadrupole moment Q (Stone, IAEA, INDC(NDS)-0833, 2021). A site's number counts its element's sites in the structure's order.", "The gradients are those of the magnetic state, whose order, uneven filling of the orbitals or slight distortion can give a site a gradient or an asymmetry that the structure's symmetry forbids. Where it makes a site's atoms differ, the largest is given. An NQR line leaves out the hyperfine field of that order, which would split it.", "The remaining notes are on the crystal's structure and ground state.", "Without a U, r²SCAN can turn an insulating sulfide or selenide with moments into a metal, as r²SCAN did GaV₄S₈ in our tests, though most such metals had no gap in HSE06 either.", "r²SCAN can give a metal moments that are too large, or that the real one lacks, and can choose the wrong order.", "r²SCAN's large moments on Mn made several metals' volumes over 5% too large in our tests."], "caution": "Some of these results are doubtful; see the notes after them.", "values": {"sites": {"Mn1": {"Vzz_1e21_V_per_m2": 0.0}, "Mn2": {"Vzz_1e21_V_per_m2": 0.14, "asymmetry": 0.0, "Vzz_axis": "along ⟨111⟩", "isotope": "55Mn", "quadrupole_coupling_size_MHz": 1.12, "highest_NQR_line_MHz": 0.336}, "Ga": {"Vzz_1e21_V_per_m2": 0.0}, "S1": {"Vzz_1e21_V_per_m2": 6.75, "asymmetry": 0.0, "isotope": "33S", "quadrupole_coupling_size_MHz": 11.3, "highest_NQR_line_MHz": 5.67}, "S2": {"Vzz_1e21_V_per_m2": -1.87, "asymmetry": 0.0, "isotope": "33S", "quadrupole_coupling_size_MHz": 3.13, "highest_NQR_line_MHz": 1.57}}}, "structure": {"cell": {"a": 10.184}, "sites": [["Mn", "4a", 0, 0, 0], ["Mn", "16e", 0.628, 0.628, 0.628], ["Ga", "4c", 0.25, 0.25, 0.25], ["S", "16e", 0.3818, 0.3818, 0.3818], ["S", "16e", 0.8668, 0.8668, 0.8668]], "relaxed_in": "r²SCAN", "starting_structure": "a calculated one from the Alexandria database"}, "ground_state": {"method": "r²SCAN", "program": "dft", "energy_above_hull_meV_per_atom": 32, "magnetic_order": "ferrimagnetic"}, "notes_on_the_results": {"notes": ["At Mn2, a coarser mesh of k-points changes the gradient by 20%.", "By Löwdin's projections, Mn2's d orbitals hold 5.33 electrons, and dxy + dx²−y² − (dxz + dyz)/2 − dz² is 0.00, with z along the axis of Vzz. These counts move charge from anions to cations, so they compare only between sites with like neighbours, and to about 0.03 electron. A positive imbalance makes Vzz more positive, but uneven p orbitals, which aren't counted, often outweigh it.", "At S1 and S2, a coarser mesh of k-points may change the gradient by up to a quarter, or by 0.04 × 10²¹ V/m² where it is small.", "The remaining notes are on the crystal's structure and ground state.", "The Mn ions lie on a symmetry axis and, by a rough count from the net moment, may have their d level partly filled, and no run started from a Jahn–Teller distortion that alternates from ion to ion. So r²SCAN could have missed a gap that needs such a distortion, or an order of the orbitals or charges."]}, "run_times": {"this_property": ["r²SCAN single point with electric field gradients (14 atoms, 9×9×9 k-mesh, spin-polarised): 32 s on 16 vCPUs (AMD EPYC).", "r²SCAN single point with electric field gradients (14 atoms, 7×7×7 k-mesh, spin-polarised): 67 s on 4 vCPUs (AMD EPYC).", "r²SCAN single point (14 atoms, 7×7×7 k-mesh, spin-polarised): 88 s on 4 vCPUs (AMD EPYC).", "Together these used 19 vCPU-minutes."]}}